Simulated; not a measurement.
{"formula": "CdSiP2", "space_group": "I-42d", "property": "refractive index and optical absorption", "method": {"name": "r²SCAN by independent particles, moved to HSE06's gap, without excitons, local fields, phonons or spin–orbit coupling", "program": "dft", "known_error": "In our tests on 54 crystals with direct gaps over 1.2 eV, it missed the refractive index measured below the gap by 3% on average, while Abbe numbers were about a quarter too high, and absorption near the edge was often only half the measured."}, "notes": ["The onsets share the error of HSE06's gap. In our tests on 150 semiconductors to which it gave 1 to 4 eV, HSE06 missed the measured gap by 0.3 eV on average, and was up to about 1 eV too narrow in ionic ones.", "The remaining notes are on the crystal's structure and ground state.", "The gap in r²SCAN is typically 20 to 30% too narrow, by our tests."], "structure": {"cell": {"a": 5.696, "c": 10.476}, "sites": [["Cd", "4a", 0, 0, 0], ["Si", "4b", 0, 0, 0.5], ["P", "8d", 0.2963, 0.25, 0.125]], "relaxed_in": "r²SCAN", "starting_structure": "a calculated one from the Open Quantum Materials Database"}, "values": {"refractive_index_at_long_wavelengths": 3.02, "electronic_permittivity": 9.15, "refractive_index_at_589_nm": 3.37, "refractive_index_at_589_nm_by_polarisation": {"across c": 3.38, "along c": 3.35}, "birefringence_at_long_wavelengths": 0.042, "birefringence_at_589_nm": 0.027, "abbe_number": null, "onset_of_direct_absorption_at_1_per_μm_eV": 2.69, "onset_above_band_gap_eV": 0.69, "onset_of_direct_absorption_at_10_per_μm_eV": 3.17, "direct_absorption_at_589_nm_per_μm": 0, "efficiency_of_an_ideal_solar_cell_0.5_μm_thick_by_direct_absorption_percent": 6.4}, "measured": ["Measured: refractive index 3.379 (at 632.8 nm, along c, 300 K).", "Measured: refractive index 3.414 (at 632.8 nm, in the basal plane, 300 K).", "Measured: refractive index 3.11 (at 1064 nm, along c, quoted index for the pump beam).", "Measured: refractive index 3.16 (at 1067 nm, in the basal plane, quoted index for the OPO signal beam).", "Measured: size of the birefringence 0.051 (chalcopyrite, at 2066 nm, 300 K).", "Measured: size of the birefringence 0.051 (at 2066 nm, 300 K, negative birefringence (ne < no)).", "Measured: size of the birefringence 0.05 (at 1060 nm, optically negative)."], "ground_state": {"method": "r²SCAN", "program": "dft", "energy_above_hull_meV_per_atom": 0, "magnetic_order": "none"}, "notes_on_the_results": {"notes": ["Every transition is moved up by 0.40 eV, which makes the least direct gap 2.00 eV, as in HSE06. That is also its band gap.", "The transition across r²SCAN's least direct gap, at Γ, is forbidden or nearly so: its Kane energy 2|p|²/m is under 0.01 eV. The first transition at that point whose mean Kane energy is 1 eV or more lies 0.85 eV higher.", "Direct absorption that is under 1 per μm, but can still matter in a thick piece, begins at the least direct gap of 2.00 eV.", "Up to 9 eV, the mean ε₂, smoothed, has a peak of 19 at 4.3 eV.", "The mean index rises by 0.3529 from 656 to 486 nm, for an Abbe number of 6.7, which doesn't count, since the crystal absorbs at or near those wavelengths.", "Sunlight (AM1.5G) offers 14.5 mA/cm² above the band gap of 2.00 eV, of which a film 500 nm thick on a mirror, with no reflection at its front, absorbs 4.2. With only the radiative loss of a perfect absorber with that gap, a film's efficiency would be 6.4%."]}, "run_times": {"this_property": ["HSE06 single point with band energies (8 atoms, 75 k-points, bands at 3 k-points): 20 s on 16 vCPUs (AMD EPYC).", "r²SCAN single point with independent-particle optics, 2 runs (8 atoms, 5×5×5 k-mesh): 15 s (1 k-point for the optics, 14 empty bands) and 83 s (33 empty bands) on 4 vCPUs (AMD EPYC).", "Together these used 12 vCPU-minutes."]}}